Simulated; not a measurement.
{"fragment": "TiCl4", "formula": "TiCl4", "face": "γ-TiAl(110)", "about": "Part of a network of reactions for the thermal atomic layer deposition of TiAl on itself. The slab was cut from the crystal at rev-vdW-DF2's lattice (a = 2.808, c = 4.064 Å), and is 8.4 Å thick, with its lowest 57% of atoms held and Al outermost. Its indices are those of the usual four-atom cell, whose a is √2 times that one. In rev-vdW-DF2 it had the lowest surface energy, by only 1 to 3%, of 8 endings of 5 low-index faces that aren't polar, each in its smallest cell, at chemical potentials midway between those of the film's equilibria with its two neighbouring solids. In rev-vdW-DF2's tests of this slab with Cl, CO and an adatom, a finer k-mesh than the energies' moved an energy of adsorption by up to 0.02 eV (1.3%), a wider cell (where the site was the same) by 0.02 eV (1.4%), and more held layers by 0.09 eV (6.0%), where the percentages are of those energies' mean size. The film is taken to be this form of the crystal, though it may grow in another, or be amorphous. The clean slab has no moment in rev-vdW-DF2, but r²SCAN+rVV10 has a magnetic state that is 5 meV an atom lower, which isn't used.", "method": "Plane-wave PAW DFT. rev-vdW-DF2 made the structures and vibrations, from starts that learned potentials proposed, and r²SCAN+rVV10, optB88-vdW and RPBE are single points on those structures. optB88-vdW is close kin to rev-vdW-DF2, so their agreement shows little, and RPBE has no dispersion, so it binds large fragments too weakly. A star marks what is adsorbed. Each fragment is alone in its cell on a clean face, where a film that grows is crowded and rough. Energies are electronic, with no zero-point energy unless they say so. The slab is Al48Ti36, with its lowest 48 atoms held, in a cell of 1.37 nm² by 27.5 Å, with a dipole correction. Its k-mesh is 2×2 shifted for structures and 3×3 for energies, which are extrapolated from a Gaussian smearing of 0.2 eV. Each energy had a search for lower electronic states. rev-vdW-DF2's also tested for a magnet, and the other methods have spin only where it found one. Free molecules and solids were relaxed in rev-vdW-DF2 too, in cells and meshes of their own, and each method has one cutoff for them and the slab. Atoms count as bonded within 1.22 times the sum of their covalent radii plus 0.1 Å, and hollows of different stacking aren't told apart. Wavenumbers are with the slab held still, so by the reduced mass the stretch of a bond to one of its atoms is too low, by up to about half where that atom is much the lighter.", "search": "The learned potential PET-MAD relaxed 112 starts, which were made by bringing the free molecule down onto the face, and as that could put its centre on the slab, 72 more that were docked. It then tried 96 changes to the lowest. Another learned potential relaxed 144 more starts. DFT relaxed 2 of the proposed structures.", "known_errors": ["Against 9 binding energies of H, O and small molecules on Ru, Rh and Ir, derived from measurements, the mean absolute error was 0.33 eV (29% of the mean size) in rev-vdW-DF2, 0.49 (43%) in r²SCAN+rVV10, 0.33 (29%) in optB88-vdW and 0.29 (25%) in RPBE. In rev-vdW-DF2, all of them were too strong. RPBE's error is mostly that of NH₃ and two alkanes, which it binds too weakly or not at all. In rev-vdW-DF2, 7 differences between them of over 0.2 eV (0.61 on average) were 25% off, and 100% had the right sign. So rev-vdW-DF2 missed our pass mark (0.2 eV and 25%, with differences under 50% off and 85% right in sign). Trends between faces are barely tested. No measured case had a halogen, a precursor or a large ligand, or was on Mo or a compound.", "In all 26 whole reactions that were checked against tabulated enthalpies (of metal halides, carbonyls and RuO₄), all four methods put the way from the gaseous precursor to the film too far uphill, by a mean 1.6 to 1.9 eV a molecule (47% to 57% of the mean size). Their spread doesn't show this error, and how it's shared among the steps is unknown.", "A random 75 early fragments were searched again, about three times as hard and from another seed. In rev-vdW-DF2 that found a state over 0.1 eV lower (3% of a mean formation energy) in 6 of them, by at most 0.8 eV. The larger ones among them had had about 50 to 65 starts on PET-MAD, where later ones have 112."], "first_starts_that_became_something_else_on_PET-MAD": {"TiCl3* + Cl*": 1}, "adsorption_energy_eV": {"reaction": "TiCl4(g) → TiCl4*", "rev-vdW-DF2": -2.45, "r²SCAN+rVV10": -2.63, "optB88-vdW": -2.5, "RPBE": -1.27, "range": "1.36 eV, 61% of their mean size (0.18 eV without RPBE)", "signs": "agree"}, "formation_energy_eV": {"reaction": "Ti(solid) + 4 HCl(g) → TiCl4* + 2 H2(g)", "rev-vdW-DF2": -7.25, "r²SCAN+rVV10": -7.67, "optB88-vdW": -7.56, "RPBE": -5.94, "range": "1.73 eV, 24% of their mean size (0.42 eV without RPBE)", "signs": "agree"}, "desorption": {"about": "Whole, by detailed balance with an ideal gas, assuming that every collision sticks with no barrier, on 15 sites a nm². It may react sooner. The adsorbate's atoms vibrate harmonically on a rigid slab, with imaginary modes and those under 50 cm⁻¹ raised to that, which understates the entropy of what is loosely bound.", "°C": [200, 300, 400], "rev-vdW-DF2_zero_point_change_on_adsorbing_eV": 0.01, "free_energy_of_adsorption_at_10_Pa_eV": {"rev-vdW-DF2": [-1.1, -0.83, -0.56], "r²SCAN+rVV10": [-1.28, -1.01, -0.75], "optB88-vdW": [-1.15, -0.88, -0.61], "RPBE": [0.08, 0.34, 0.61]}, "log10_rate_constant_per_s": {"rev-vdW-DF2": [-7.9, -3.6, -0.5], "r²SCAN+rVV10": [-9.9, -5.2, -1.9], "optB88-vdW": [-8.4, -4.0, -0.9], "RPBE": [4.6, 6.8, 8.3], "range": [14.5, 12.0, 10.2], "range_without_RPBE": [2.0, 1.6, 1.4]}}, "in_rev-vdW-DF2": {"bonded": "Ti to 4 Al and 1 Ti; Cl to 1 Al (×4)", "bonds_to_the_slab_Å": {"Ti1–Ti(s)": [2.77], "Ti1–Al(s)": [2.95, 2.95, 2.95, 2.95], "Cl2–Al(s)": [2.34], "Cl3–Al(s)": [2.34], "Cl4–Al(s)": [2.34], "Cl5–Al(s)": [2.34]}, "own_bonds_Å": {"Ti1–Cl2": 2.44, "Ti1–Cl3": 2.44, "Ti1–Cl4": 2.44, "Ti1–Cl5": 2.44}, "bader_charge_e": -1.8, "bader_charges_e": {"Ti1": 1.23, "Cl2": -0.76, "Cl3": -0.76, "Cl4": -0.76, "Cl5": -0.76}, "work_function_eV": {"clean": 4.29, "with_it": 4.72}, "d_band_centre_of_the_bonded_atoms_when_clean_eV": 1.13, "largest_move_of_a_slab_atom_Å": 0.18, "wavenumbers_cm-1": "51 68 78 137 141 150 164 173 184 188 200 233 291 301 305", "poses_and_their_eV_above_it_on_the_structures_mesh": [["Ti to 4 Al and 1 Ti; Cl to 1 Al (×4)", 0.0], ["Cl to 1 Al (×2)", 1.74]], "structure_Å": "Ti1 0.00 0.00 1.63; Cl2 -1.65 1.62 2.41; Cl3 -1.65 -1.62 2.41; Cl4 1.65 1.62 2.41; Cl5 1.65 -1.62 2.41; Ti(s) 0.00 0.00 -1.14; Al(s) 2.10 -1.42 0.12; Al(s) -2.10 -1.42 0.12; Al(s) 2.10 1.42 0.12; Al(s) -2.10 1.42 0.12"}, "run_times": ["a search for a fragment's poses with the learned potential PET-MAD (89 atoms): 2,151 s on 16 vCPUs (Intel Xeon).", "relaxations with a learned potential, and not DFT (89 atoms): 18 s on one shared H100.", "rev-vdW-DF2 relaxation of a slab, 3 runs (84 to 89 atoms): 24 to 772 s each on 16 vCPUs (AMD EPYC, Intel Xeon).", "rev-vdW-DF2 single point on a slab, with a search for lower electronic states, 3 runs (84 to 89 atoms): 22 to 391 s each on 16 vCPUs (AMD EPYC).", "r²SCAN+rVV10 single point on a slab, with a search for lower electronic states, 2 runs (84 to 89 atoms): 122 to 136 s each on 16 vCPUs (AMD EPYC).", "optB88-vdW single point on a slab, with a search for lower electronic states, 2 runs (84 to 89 atoms): 37 to 48 s each on 16 vCPUs (AMD EPYC).", "RPBE single point on a slab, with a search for lower electronic states, 2 runs (84 to 89 atoms): 27 to 113 s each on 16 vCPUs (AMD EPYC, Intel Xeon).", "rev-vdW-DF2 force constants of an adsorbate by finite differences in the DFT code (89 atoms): 493 s on 16 vCPUs (AMD EPYC)."]}